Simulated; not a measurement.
{"formula": "Ca2ZrNi9", "space_group": "R-3m", "property": "Bader charges", "method": {"name": "r²SCAN, with Bader's analysis of the density", "program": "our DFT code", "known_error": "In our tests on over 100 crystals, our DFT code's and VASP's mean charges of an element differed by 0.01 e in the median, and by about 0.3 e at most, in perchlorates, where our DFT code's match a calculation with all the electrons."}, "notes": ["Sites are numbered by element in the order of the structure's list, and are given only where an element's atoms differ by 0.05 e or more.", "A Bader charge is not an oxidation state: in a salt it's usually smaller, and in an alloy it also counts how the atoms share the space.", "Our own script averages the atoms' charges, and gives any maximum of the density on a bond between two like atoms of a non-metal or metalloid to those atoms.", "Electrons between the atoms, as in an electride, count as an atom's unless the density has a maximum there."], "caution": "The crystal's structure or ground state is in some doubt; see the notes after the results.", "values": {"mean_charges_e": {"Ca": 1.24, "Zr": 1.72, "Ni": -0.47}, "charges_of_unlike_sites_e": {"Ni1": -0.63, "Ni2": -0.38, "Ni3": -0.47}, "mean_basin_volumes_Å3": {"Ca": 12.1, "Zr": 14.3, "Ni": 14.0}}, "structure": {"cell": {"a": 4.836, "c": 24.304}, "sites": [["Ca", "6c", 0, 0, 0.1406], ["Zr", "3a", 0, 0, 0], ["Ni", "3b", 0, 0, 0.5], ["Ni", "6c", 0, 0, 0.3331], ["Ni", "18h", 0.1662, 0.8338, 0.4126]], "relaxed_in": "r²SCAN", "starting_structure": "a calculated one from the Alexandria database"}, "ground_state": {"method": "r²SCAN", "program": "our DFT code", "energy_above_hull_meV_per_atom": 49, "magnetic_order": "ferromagnetic", "kind_of_order_is_decided_in_this_method": false}, "notes_on_the_results": {"notes": ["The remaining notes are on the crystal's structure and ground state.", "The magnetic order is undecided, since the lowest states are too close to rank with confidence. DFT often gives a metal weak moments that the real one lacks, so this one's may not be real."]}, "run_times": {"this_property": ["Our DFT code, r²SCAN single point with Bader charges (12 atoms, 578 k-points, spin-polarised): 33 s on 16 vCPUs (AMD EPYC)."]}}